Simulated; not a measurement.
{"formula": "Ni2Ir", "space_group": "Immm", "property": "plasma frequency and Fermi velocity", "method": {"name": "r²SCAN", "program": "The DFT code and BoltzTraP2 26.3.1", "known_error": "In our tests on 28 metals, its plasma frequencies missed the measured ones by 13% in the median and were mostly too high, most of all in the magnets Fe and FeSn, at 1.7 and 2.6 times the measured."}, "notes": ["BoltzTraP2 interpolated the bands from 903 irreducible k-points. The sums over the Fermi surface are at 300 K, without spin–orbit coupling. The plasma frequency is Drude's, unscreened. All electrons are taken to have one mean free path λ, which isn't calculated. Correlations that make electrons heavier are left out.", "These are the figures of the magnetic order that is given, and can change much with that order.", "The remaining notes are on the crystal's structure and ground state.", "The magnetic orders were compared without spin–orbit coupling, which is strong on Ir, and can change which is lowest.", "r²SCAN can give a metal moments that are too large, or that the real one lacks, and can choose the wrong order."], "structure": {"cell": {"a": 2.605, "b": 3.62, "c": 7.633}, "sites": [["Ni", "4i", 0, 0, 0.3331], ["Ir", "2a", 0, 0, 0]], "relaxed_in": "r²SCAN", "starting_structure": "a calculated one from the Alexandria database"}, "values": {"plasma_frequency_eV": 5.46, "rms_fermi_velocity_1e5_m_per_s": 3.97, "resistivity_times_mean_free_path_1e-16_ohm_m2": 7.9, "lowest_plasma_frequency_eV": 4.57, "highest_plasma_frequency_eV": 6.73, "resistivity_times_mean_free_path_along_best_axis_1e-16_ohm_m2": 5.14, "resistivity_times_mean_free_path_along_worst_axis_1e-16_ohm_m2": 12.0, "spin_polarisation_of_current_percent": 25}, "ground_state": {"method": "r²SCAN", "program": "dft", "energy_above_hull_meV_per_atom": 33, "magnetic_order": "ferromagnetic"}, "notes_on_the_results": {"notes": ["The plasma frequency is 6.73 eV along a, 4.81 along b and 4.57 along c, with a root mean square of 5.46.", "The resistivity times λ is 5.14 × 10⁻¹⁶ Ω m² along a, 9.83 along b and 12.0 along c, with a harmonic mean of 7.90.", "The mean plasma frequency is 4.31 eV for the majority spin and 3.35 eV for the minority spin, which add in squares. In these sums the two spins have 0.33 and 0.54 states per eV and atom, with root-mean-square velocities of 5.10 and 3.09 × 10⁵ m/s. With one relaxation time, the current's spin polarisation is 25%, in favour of the majority spin."]}, "run_times": {"this_property": ["r²SCAN single point with band energies, 3 runs (3 atoms, 6,000 k-points, spin-polarised): from 16 s (bands at 320 k-points) to 23 s (bands at 903 k-points) on 16 vCPUs (AMD EPYC), summing to 58 s.", "BoltzTraP2, band interpolation and Boltzmann transport, 2 runs (3 atoms, 12 bands): 23 s (322 irreducible k-points) and 25 s (903 irreducible k-points) on 4 vCPUs (Intel Xeon).", "Together these used 19 vCPU-minutes."]}}